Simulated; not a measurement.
{"formula": "HfS2", "space_group": "Fd-3m", "property": "point defect", "of": {"defect": "interstitial S"}, "method": {"name": "DD-RSH-CAM supercell at one k-point, with the atoms held where r²SCAN left them after a search in PBEsol, and corrected for its size", "program": "VASP 6.6.1, with our DFT code for the band gap and the permittivities, and pydefect 0.10.1 for the correction"}, "notes": ["Charges from 0 to −2 were calculated, in a supercell of 48 atoms whose images lie 10.4 Å apart. There, at one mean-value k-point, away from Γ, VASP relaxed eleven defect structures with PBEsol, and then, with r²SCAN, the best at each charge that the defect held. A relaxation stops, often at its first step in the second functional, once it is predicted to gain under 4 meV more in the first or 8 meV in the second, and that gain is counted. One that runs out of steps may have up to 50 meV left. The size correction (after Kumagai and Oba) uses a static permittivity of 34.", "Only the nearest neighbours are listed, so longer bonds may be left out."], "values": {"host_band_gap_eV": 1.67, "stable_charges": [0], "further_charges_may_be_stable": true, "transition_levels": []}, "structure": {"origin_choice": 2, "cell": {"a": 10.359}, "sites": [["Hf", "16c", 0, 0, 0], ["S", "32e", 0.246, 0.246, 0.246]], "relaxed_in": "r²SCAN", "starting_structure": "a calculated one from the Alexandria database"}, "ground_state": {"method": "r²SCAN", "program": "our DFT code", "energy_above_hull_meV_per_atom": 9, "magnetic_order": "none"}, "notes_on_the_results": {"notes": ["VASP then ran DD-RSH-CAM on one of the defect's structures and on the perfect cell, with the atoms held. Those are the states that were stable in r²SCAN or might become so, and the hybrid hasn't tested any other charge. The valence-band top is the perfect cell's highest level, moved by r²SCAN's step from its k-point to the true top, and the gap of 1.7 eV is DD-RSH-CAM's by our DFT code. These values leave out spin–orbit coupling, which narrows the ground state's gap by 0.05 eV. DD-RSH-CAM's share of exact exchange falls from 100% at short range to 14% at long range, which is the inverse of the crystal's electronic permittivity, and is half way between at 0.4 Å. Where a band edge is made of d levels whose shell isn't full, DD-RSH-CAM's gap can be far too wide: by 1 to 3 eV in the monoxides from MnO to NiO (Liu et al., 2020, J. Phys.: Condens. Matter 32, 015502). In our tests it is 0.7 eV too wide in TiO₂, whose shell is empty, and in LiCoO₂, whose cobalt has no moment, it is 6.5 eV where HSE06 gives 4.2.", "The defect is neutral at every Fermi level, with no level found in the gap. No positive state was found to be stable in the gap. No negative state was found to be stable in the gap.", "Counting from the valence-band top, the study from r²SCAN's energies, in HSE06's gap of 1.4 eV, has no level in the gap.", "At a charge of 0, it has 1 S at 2.07 Å, and one S atom has moved 1.1 Å away from it.", "No run was made at a positive charge, since the search stops where PBEsol shows no level of the defect's own for more holes, so such a state isn't ruled out.", "The remaining notes are on the crystal's structure and ground state.", "The crystal lies 9 meV per atom above another structure of this formula, one from the Materials Project in space group P-3m1.", "At its size, the gap in r²SCAN is typically 20 to 40% too narrow, by our tests, and can be under half the real one."], "on_the_method": {"known_error": "This sort of defect wasn't checked systematically, but donors' levels deeper than 0.1 eV were 0.4 eV from measured ones on average, and anion vacancies' 0.2 eV."}}, "run_times": {"this_property": ["Our DFT code, r²SCAN DFPT permittivity and Born charges with their ground state (12 atoms, 5×5×5 k-mesh, further k-points of its own for the field's response): 22 s on 16 vCPUs (AMD EPYC).", "Our DFT code, RPA@r²SCAN dielectric matrix at one q-point with its ground state (12 atoms, 4 k-points, 1,159 empty bands, 150 eV screening cutoff): 27 s on 16 vCPUs (AMD EPYC).", "Our DFT code, DD-RSH-CAM single point (12 atoms, 4×4×4 k-mesh): 45 s on 16 vCPUs (AMD EPYC).", "Our DFT code, HSE06 single point (12 atoms, 4×4×4 k-mesh): 33 s on 16 vCPUs (AMD EPYC).", "Our DFT code, r²SCAN single point with band energies (12 atoms, 4×4×4 k-mesh, bands at 4 k-points): 11 s on 4 vCPUs (AMD EPYC).", "Our DFT code, r²SCAN DFPT Γ-point phonons, permittivity and Born charges with their ground state (12 atoms, 5×5×5 k-mesh, further k-points of its own for the field's response): 56 s on 16 vCPUs (AMD EPYC).", "pydefect, finite-size charge corrections, 6 runs: 2 to 3 s each on 4 vCPUs (AMD EPYC), summing to 13 s.", "Its runs, timed or not, include those on the perfect crystal, and the semilocal search for the defect's structures."]}}